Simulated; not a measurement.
{"subject": "A step of wet etching: the Si–O bond of Si(CH₃)(OH)₂–OSi(OH)₃, attacked in water by HO₂⁻, keeping its O–O bond, with 3 further water molecules", "context": "The cluster is a free molecule that stands for one site of a low-k organosilicate, with no lattice to hold it. The etchant is met in the SC-1 clean. Clusters and etchants are crossed systematically, so this needn't be a workable etch, and one step's rate isn't a film's etch rate.", "cluster_smiles": "C[Si:1](O)(O)[O:2][Si](O)(O)O", "etchant_smiles": "[O-:3]O", "numbered_atoms": "1 is the centre, 2 leaves it, and 3 or an atom like it attacks. Protons on N, O, S and halogens are free to move, so the names are of the starting forms.", "total_charge": -1, "method": {"search": "A learned potential (OrbMol-v2), with a correction for the solvent that we fitted to DFT, searched at random for the complexes, intermediates and saddles, with protons passing directly or by way of the other molecules. It kept only paths on which the named etchant breaks the named bond, though a water may bind the centre too, and which leave the cluster's other bonds whole. So an attack by another of the molecules, on another bond or on a capping group may be faster. Most of that search ran on a quicker network that we taught to copy the potential, which then refined the lowest. All structures are closed shells, so no path by way of radicals, or of the solid's own electrons and holes, was searched.", "structures_and_vibrations": "B3LYP-D4 in PySCF, in a C-PCM continuum of water with SMD's radii (but at least 2 Å for metals), then converged the lowest candidates, followed each saddle downhill to both its ends by relaxations in short steps, and gave the vibrations, by differences of its forces. Its basis is def2-SVP on H to F, and def2-TZVP on heavier atoms without the main groups' f functions, with diffuse functions on N, chalcogens and halogens. Every structure, vibration and energy here is from DFT or beyond. ", "energies": "Final energies are single points by PySCF, in the def2-TZVPD basis with density fitting, in SMD's continuum of water at 25 °C, with SMD18's radii for Br and I and at least 2 Å for each metal. Elements past Kr have def2's scalar-relativistic core potentials, and there is no other relativity, no spin–orbit coupling and no counterpoise correction. The second continuum is C-PCM, with 1.2 times the van der Waals radii (1.32 Å for H, and at least 2.4 Å for metals) and no surface tensions. The values in a vacuum are on the same structures. There most ions with two or more negative charges don't bind their last electrons, which only the basis holds in. CCSD(T) is a composite estimate of its basis limit in a vacuum, with ωB97M-V's solvation energy added: Hartree–Fock in quadruple zeta, MP2's correlation extrapolated from triple and quadruple zeta (both by PySCF), and Psi4's DLPNO-CCSD(T) less its local MP2 in triple zeta, with its normal cut-offs, but for a tight one on pairs and looser ones on triples. The bases are jun-cc-pV(n+d)Z for H, B to F and Al to Cl, cc-pwCVnZ for the d block, and aug-cc-pwCVnZ less its highest diffuse shell for the heavier p block, with core potentials from Cu on. The d block's outer cores and the heavier p block's d shells are correlated, and other cores are frozen. On 14 small reactions of ours, the local approximation was 0.014 eV (0.6% of their mean size) from canonical CCSD(T) on average, and at most 0.04 eV (3%), and bound every complex a little too weakly.", "charges_and_bond_orders": "Charges, Wiberg's bond orders (both in intrinsic atomic orbitals) and frontier levels are ωB97M-V's in SMD. Atoms are numbered by their lines in that point's own structure, and angles are in degrees.", "free_energies": "A free energy adds to each method's energy the zero-point and thermal terms of a rigid rotor and harmonic oscillator, with Grimme's free-rotor entropy for soft modes, at 1 mol/L. Each state is the lowest arrangement that was found for it, with no symmetry number or entropy of conformers, so values are for one bond. Changes of conformer and of hydrogen bonds, the moves of protons away from an intermediate's centre or within the reactants' and products' complexes, and a metal's uptake of water are all taken to be fast.", "barriers_and_rates": "The barrier is the largest rise in free energy along the path, from the separate reactants, their complex, or any intermediate that is reached before that rise's top. B3LYP-D4, with estimated thermal terms, judges which minima off the path are so reached. But where such a minimum seemed deep enough to raise the barrier, and its way in lay within about 30 kJ/mol of that top, ωB97M-V at 25 °C settles it for all methods. Every method's barrier is along the path that is lowest by ωB97M-V, which needn't be its own lowest. Rates are Eyring's, with no tunnelling or recrossing. The continuum is that of pure water at 25 °C at every temperature, which is a rough stand-in for a hot or concentrated bath, and its own entropy is counted in the energy. Bringing molecules together costs a gas's entropy here, so a barrier from the separate reactants probably grows too fast with temperature, by roughly 15 kJ/mol in 100 K, and these rates give no reliable activation energy."}, "known_errors": "These calculations missed their check against measurements, in every method. On 31 measured rates of molecules in water, ωB97M-V's barriers are 13 kJ/mol (17%) off on average, which is over a hundredfold in rate. It orders 49 of 53 clearly different pairs of molecules' rates rightly, but its differences are about as far off as the measured ones are large. Against 19 etch rates of Si, Ge and their compounds, each taken as one site's barrier, it's 27 kJ/mol (30%) off, and orders only 16 of 21 clear pairs rightly, so it doesn't predict selectivities. Its 22 activation energies are 30 kJ/mol (51%) too low on average. No molecule tested an oxidation, fluoride's attack on Si, or any bond of Si or Ge but Si–O, and nothing tested HfO₂, ZrO₂, a low-k film or any III–V compound but AlN. For Si–O bonds, ωB97M-V's barriers are 13 kJ/mol (19%) too high on average for four methylsiloxanes with H₃O⁺ and OH⁻, but 30 (30%) too low against six etch rates of silica. In our own tests, three new searches in place of the one, with an earlier and less thorough way of following them up, moved 102 barriers by 4 kJ/mol (6%) on average, 13 of them by over 10, and by at most 26. Converging and vibrating the structures again in a triple-zeta basis on every atom moved 21 smaller cases' barriers by 1.2 kJ/mol (1.4%) on average, and by at most 4. The forces leave out the grid's response. Adding it, on a finer grid, moved 34 structures' free energies by 0.3 kJ/mol on average (0.4% of a typical barrier), and by at most 3.", "separate_reactants": {"about": "The zero of every level is the cluster alone at 1 mol/L, and the etchant together with its waters at 1 mol/L, each in the continuum. The etchant's waters are arranged as in a further search, for forms with fewer hydrogen bonds, whose softer vibrations lower the free energy. ", "cluster": {"centre": "Si2", "centre's_charge": 1.86, "centre's_neighbours": [{"atoms": "Si2–O5", "group": "O(Si), which leaves", "length_ang": 1.644, "bond_order": 0.7, "charge": -1.02, "hydrogen_bonds_accepted": 0}, {"atoms": "Si2–C1", "group": "CH₃", "length_ang": 1.836, "bond_order": 0.81, "charge": -0.94, "angle_from_the_leaving_atom": 112}, {"atoms": "Si2–O3", "group": "OH", "length_ang": 1.657, "bond_order": 0.72, "charge": -0.9, "hydrogen_bonds_accepted": 1, "angle_from_the_leaving_atom": 102}, {"atoms": "Si2–O4", "group": "OH", "length_ang": 1.644, "bond_order": 0.77, "charge": -0.91, "hydrogen_bonds_accepted": 0, "angle_from_the_leaving_atom": 110}], "highest_filled_eV": -11.26, "lowest_empty_eV": 0.559}, "etchant_with_its_waters": {"molecules": "HO₂⁻ + 3 H₂O", "highest_filled_eV": -8.871, "imaginary_modes_counted_as_real_per_cm": ["54i"]}}, "mechanism": "associative: the centre takes a new group, and the bond breaks afterwards", "lowest_path_found": [{"point": "the reactants' complex", "molecules": "Si₂CH₇O₆⁻ + H₂O₂ + 3 H₂O", "free_energy_at_25_C_kJ_per_mol": {"ωB97M-V": -6.1, "PBE0-D3(BJ)": -13.0, "r²SCAN-D4": -17.0, "LC-ωPBE-D3(BJ)": -0.5, "ωB97M-V in C-PCM": -14.1}, "energy_without_thermal_terms_by_ωB97M-V_kJ_per_mol": -102.4, "centre": "Si2", "centre's_charge": 1.83, "centre's_neighbours": [{"atoms": "Si2–O5", "group": "O(Si), which leaves", "length_ang": 1.641, "bond_order": 0.72, "charge": -1.03, "hydrogen_bonds_accepted": 0}, {"atoms": "Si2–C1", "group": "CH₃", "length_ang": 1.84, "bond_order": 0.82, "charge": -0.93, "angle_from_the_leaving_atom": 110}, {"atoms": "Si2–O3", "group": "OH", "length_ang": 1.647, "bond_order": 0.77, "charge": -0.94, "hydrogen_bonds_accepted": 0, "angle_from_the_leaving_atom": 110}, {"atoms": "Si2–O4", "group": "OH", "length_ang": 1.659, "bond_order": 0.72, "charge": -0.91, "hydrogen_bonds_accepted": 1, "angle_from_the_leaving_atom": 109}]}, {"point": "saddle 1", "what": "Between the two ends of its descents, Si2–O10 forms.", "unstable_mode_per_cm": "123i", "that_mode_mostly_changes": ["Si2–O10"], "free_energy_at_25_C_kJ_per_mol": {"ωB97M-V": 33.7, "PBE0-D3(BJ)": 33.9, "r²SCAN-D4": 25.7, "LC-ωPBE-D3(BJ)": 41.3, "ωB97M-V in C-PCM": 24.8}, "energy_without_thermal_terms_by_ωB97M-V_kJ_per_mol": -58.3, "centre": "Si2", "centre's_charge": 1.81, "centre's_neighbours": [{"atoms": "Si2–O5", "group": "O(Si), which leaves", "length_ang": 1.646, "bond_order": 0.69, "charge": -1.02, "hydrogen_bonds_accepted": 0}, {"atoms": "Si2–C1", "group": "CH₃", "length_ang": 1.861, "bond_order": 0.78, "charge": -0.93, "angle_from_the_leaving_atom": 118}, {"atoms": "Si2–O3", "group": "OH", "length_ang": 1.66, "bond_order": 0.75, "charge": -0.92, "hydrogen_bonds_accepted": 0, "angle_from_the_leaving_atom": 118}, {"atoms": "Si2–O4", "group": "OH", "length_ang": 1.713, "bond_order": 0.62, "charge": -0.9, "hydrogen_bonds_accepted": 1, "angle_from_the_leaving_atom": 95}, {"atoms": "Si2–O10", "group": "O(O)", "length_ang": 2.319, "bond_order": 0.21, "charge": -0.52, "hydrogen_bonds_accepted": 2, "angle_from_the_leaving_atom": 78}]}, {"point": "intermediate 1", "what": "an adduct", "molecules": "Si₂CH₉O₈⁻ + 3 H₂O", "free_energy_at_25_C_kJ_per_mol": {"ωB97M-V": 26.0, "PBE0-D3(BJ)": 28.0, "r²SCAN-D4": 19.2, "LC-ωPBE-D3(BJ)": 33.1, "ωB97M-V in C-PCM": 15.3}, "energy_without_thermal_terms_by_ωB97M-V_kJ_per_mol": -67.4, "centre": "Si2", "centre's_charge": 1.78, "centre's_neighbours": [{"atoms": "Si2–O5", "group": "O(Si), which leaves", "length_ang": 1.664, "bond_order": 0.66, "charge": -1.02, "hydrogen_bonds_accepted": 0}, {"atoms": "Si2–C1", "group": "CH₃", "length_ang": 1.874, "bond_order": 0.76, "charge": -0.93, "angle_from_the_leaving_atom": 120}, {"atoms": "Si2–O3", "group": "OH", "length_ang": 1.692, "bond_order": 0.69, "charge": -0.9, "hydrogen_bonds_accepted": 0, "angle_from_the_leaving_atom": 119}, {"atoms": "Si2–O4", "group": "OH", "length_ang": 1.773, "bond_order": 0.56, "charge": -0.9, "hydrogen_bonds_accepted": 1, "angle_from_the_leaving_atom": 90}, {"atoms": "Si2–O10", "group": "O(O)", "length_ang": 1.93, "bond_order": 0.4, "charge": -0.5, "hydrogen_bonds_accepted": 2, "angle_from_the_leaving_atom": 83}]}, {"point": "saddle 2", "what": "Between the two ends of its descents, Si2–O5 breaks and H27 moves from O10 to O5.", "unstable_mode_per_cm": "157i", "that_mode_mostly_changes": ["Si2–O5"], "free_energy_at_25_C_kJ_per_mol": {"ωB97M-V": 63.8, "PBE0-D3(BJ)": 62.8, "r²SCAN-D4": 53.7, "LC-ωPBE-D3(BJ)": 72.9, "ωB97M-V in C-PCM": 59.0}, "energy_without_thermal_terms_by_ωB97M-V_kJ_per_mol": -32.0, "centre": "Si2", "centre's_charge": 1.78, "centre's_neighbours": [{"atoms": "Si2–O5", "group": "O(Si), which leaves", "length_ang": 2.316, "bond_order": 0.21, "charge": -1.05, "hydrogen_bonds_accepted": 1}, {"atoms": "Si2–C1", "group": "CH₃", "length_ang": 1.858, "bond_order": 0.79, "charge": -0.92, "angle_from_the_leaving_atom": 82}, {"atoms": "Si2–O3", "group": "OH", "length_ang": 1.696, "bond_order": 0.65, "charge": -0.94, "hydrogen_bonds_accepted": 0, "angle_from_the_leaving_atom": 172}, {"atoms": "Si2–O4", "group": "OH", "length_ang": 1.661, "bond_order": 0.73, "charge": -0.89, "hydrogen_bonds_accepted": 1, "angle_from_the_leaving_atom": 84}, {"atoms": "Si2–O11", "group": "O(O)", "length_ang": 1.711, "bond_order": 0.67, "charge": -0.57, "hydrogen_bonds_accepted": 0, "angle_from_the_leaving_atom": 83}], "other_changing_bonds": [{"atoms": "O5–H27", "length_ang": 1.457, "bond_order": 0.21}, {"atoms": "O10–H27", "length_ang": 1.036, "bond_order": 0.63}]}, {"point": "the products' complex", "molecules": "SiCH₆O₄ + SiH₃O₄⁻ + 3 H₂O", "free_energy_at_25_C_kJ_per_mol": {"ωB97M-V": 20.5, "PBE0-D3(BJ)": 16.7, "r²SCAN-D4": 9.3, "LC-ωPBE-D3(BJ)": 26.8, "ωB97M-V in C-PCM": 13.9}, "energy_without_thermal_terms_by_ωB97M-V_kJ_per_mol": -64.9, "centre": "Si2", "centre's_charge": 1.82, "centre's_neighbours": [{"atoms": "Si2–O5", "group": "O(Si), which leaves", "length_ang": 3.462, "bond_order": 0, "charge": -1.04, "hydrogen_bonds_accepted": 3}, {"atoms": "Si2–C1", "group": "CH₃", "length_ang": 1.837, "bond_order": 0.82, "charge": -0.94}, {"atoms": "Si2–O3", "group": "OH", "length_ang": 1.63, "bond_order": 0.8, "charge": -0.93, "hydrogen_bonds_accepted": 0}, {"atoms": "Si2–O4", "group": "OH", "length_ang": 1.643, "bond_order": 0.76, "charge": -0.92, "hydrogen_bonds_accepted": 1}, {"atoms": "Si2–O10", "group": "O(O)", "length_ang": 1.706, "bond_order": 0.63, "charge": -0.56, "hydrogen_bonds_accepted": 1}], "imaginary_modes_counted_as_real_per_cm": ["65i"]}], "barrier": {"at_25_C_kJ_per_mol": {"ωB97M-V": 69.9, "PBE0-D3(BJ)": 75.8, "r²SCAN-D4": 70.7, "LC-ωPBE-D3(BJ)": 73.5, "ωB97M-V in C-PCM": 73.1}, "range_over_the_methods_kJ_per_mol": 5.9, "that_range_as_percent_of_ωB97M-V's_barrier": 8, "by_ωB97M-V_it_runs": "from the reactants' complex to saddle 2", "its_parts_by_ωB97M-V_kJ_per_mol": {"energy_in_a_vacuum": 72.1, "the_continuum": -1.8, "zero_point_energy": -1.8, "thermal_enthalpy": -0.8, "minus_T_times_entropy": 2.2}, "the_same_rise_by_the_structures'_B3LYP-D4_kJ_per_mol": 85.5}, "rates": [{"celsius": 25, "barrier_by_ωB97M-V_kJ_per_mol": 69.9, "log10_of_the_rate_per_second_with_1_mol_per_L_of_etchant": {"ωB97M-V": 0.5, "PBE0-D3(BJ)": -0.5, "r²SCAN-D4": 0.4, "LC-ωPBE-D3(BJ)": -0.1, "ωB97M-V in C-PCM": 0.0}, "log10_of_the_dilute_rate_constant_from_the_separate_reactants_by_ωB97M-V_L_per_mol_s": 1.6}, {"celsius": 80, "barrier_by_ωB97M-V_kJ_per_mol": 78.0, "log10_of_the_rate_per_second_with_1_mol_per_L_of_etchant": {"ωB97M-V": 1.3, "PBE0-D3(BJ)": 1.5, "r²SCAN-D4": 2.3, "LC-ωPBE-D3(BJ)": 0.0, "ωB97M-V in C-PCM": 2.0}}], "net_reaction": {"about": "That bond's reaction with the neutral reagent, between separate molecules in the continuum with no explicit water, each at 1 mol/L but for water, which is pure. Against eight measured equilibria, ωB97M-V's net reactions are 28 kJ/mol (109%) too favourable for the four in which HF replaces a borate's OH, and 6 (47%) off on average for the rest.", "smiles": "C[Si](O)(O)O[Si](O)(O)O + OO >> C[Si](O)(O)OO + O[Si](O)(O)O", "free_energy_at_25_C_kJ_per_mol": {"ωB97M-V": 25.2, "PBE0-D3(BJ)": 27.1, "r²SCAN-D4": 22.6, "LC-ωPBE-D3(BJ)": 28.9, "CCSD(T)": 25.9, "ωB97M-V in C-PCM": 27.1}, "energy_without_thermal_terms_by_ωB97M-V_kJ_per_mol": 32.7}, "starts_in_the_search": 9877, "series": ["Si–OSi(OH)₃, with OH or CH₃ on the centre, in which what changes is the number of CH₃ groups on the centre", "Si(CH₃)(OH)₂–OSi(OH)₃ with each etchant"], "structures_ang": {"the separate cluster": ["C 2.202 -0.424 -1.219", "Si 0.747 -0.861 -0.187", "O -0.533 -1.465 -1.049", "O 1.252 -1.930 0.954", "O 0.080 0.462 0.525", "Si -1.331 1.271 0.646", "O -1.255 2.757 -0.022", "O -1.730 1.491 2.215", "O -2.477 0.441 -0.173", "H 3.002 0.012 -0.599", "H 1.919 0.311 -1.988", "H 2.605 -1.317 -1.722", "H -0.440 -2.293 -1.544", "H 0.608 -2.295 1.581", "H -0.762 3.458 0.430", "H -1.741 0.724 2.807", "H -2.147 -0.343 -0.656"], "the reactants' complex": ["C -3.158 -1.538 0.769", "Si -1.680 -0.830 -0.069", "O -1.837 -0.991 -1.700", "O -1.546 0.778 0.319", "O -0.323 -1.604 0.432", "Si 1.320 -1.438 0.549", "O 1.969 -2.963 0.560", "O 1.661 -0.931 2.083", "O 1.890 -0.495 -0.600", "O 2.893 1.755 0.106", "O 1.774 2.647 0.297", "O 0.283 1.471 2.233", "O 0.502 -0.068 -2.728", "O -0.294 2.291 -1.526", "H -3.228 -2.622 0.592", "H -4.082 -1.066 0.399", "H -3.099 -1.371 1.857", "H -1.042 -0.724 -2.226", "H -1.144 1.375 -0.375", "H 2.112 -3.377 -0.303", "H 1.229 -0.080 2.318", "H -0.063 1.930 3.014", "H 1.309 2.284 1.097", "H 0.002 1.570 -2.128", "H -0.497 1.258 1.662", "H 1.111 -0.279 -1.936", "H 0.977 -0.326 -3.531", "H 0.496 2.474 -0.967", "H 2.463 0.870 -0.196"], "saddle 1": ["C 0.404 -1.002 2.051", "Si 0.231 -1.310 0.224", "O 1.445 -2.171 -0.513", "O -0.987 -2.511 0.140", "O -0.600 -0.209 -0.672", "Si -1.492 1.143 -0.774", "O -1.439 1.983 0.633", "O -3.057 0.779 -1.063", "O -0.953 2.038 -2.033", "O 1.793 0.389 -0.001", "O 3.156 -0.089 0.182", "O -3.556 -1.760 -0.271", "O 1.696 1.617 -2.304", "O 1.104 2.445 1.442", "H -0.205 -0.130 2.338", "H 1.442 -0.796 2.349", "H 0.041 -1.867 2.628", "H 2.302 -1.707 -0.462", "H -0.813 -3.332 0.622", "H -0.535 2.231 0.966", "H -3.329 -0.140 -0.796", "H 0.021 1.947 -2.219", "H 3.260 -0.118 1.149", "H -3.911 -2.309 -0.987", "H -2.632 -2.095 -0.122", "H 1.787 1.096 -1.439", "H 1.869 0.976 -3.009", "H 1.485 3.237 1.033", "H 1.471 1.667 0.909"], "intermediate 1": ["C 0.452 -0.990 2.091", "Si 0.426 -1.141 0.223", "O 1.617 -2.067 -0.543", "O -0.809 -2.409 0.132", "O -0.528 -0.131 -0.692", "Si -1.494 1.154 -0.851", "O -1.557 2.013 0.548", "O -3.021 0.702 -1.216", "O -0.954 2.077 -2.095", "O 1.704 0.293 0.038", "O 3.042 -0.072 0.462", "O -3.383 -1.762 -0.179", "O 1.728 1.654 -2.259", "O 0.980 2.472 1.419", "H 1.401 -0.594 2.477", "H 0.241 -1.950 2.587", "H -0.348 -0.290 2.390", "H 1.375 -2.994 -0.678", "H -0.675 -3.142 0.749", "H -0.678 2.276 0.922", "H -3.267 -0.197 -0.867", "H 0.026 2.021 -2.241", "H 3.125 -0.960 0.055", "H -3.758 -2.401 -0.804", "H -2.429 -2.040 -0.061", "H 2.272 2.441 -2.107", "H 1.792 1.125 -1.413", "H 1.382 3.236 0.979", "H 1.336 1.676 0.934"], "saddle 2": ["C 1.905 -2.585 -0.806", "Si 0.436 -1.518 -1.200", "O 0.005 -1.918 -2.791", "O 0.648 0.091 -1.555", "O 0.727 -0.840 0.995", "Si 0.937 0.582 1.684", "O -0.419 1.157 2.425", "O 1.450 1.674 0.548", "O 2.142 0.601 2.819", "O -1.365 -2.067 0.817", "O -1.086 -2.025 -0.607", "O -1.658 1.601 -1.392", "O -0.294 3.628 -0.118", "O -2.629 0.453 0.963", "H 2.781 -1.961 -0.568", "H 1.704 -3.217 0.072", "H 2.159 -3.235 -1.658", "H -0.202 -2.851 -2.939", "H 1.053 0.659 -0.861", "H -1.267 0.964 1.949", "H 0.863 2.458 0.376", "H 2.123 -0.101 3.485", "H -0.814 3.938 0.639", "H -0.881 1.030 -1.609", "H -2.157 1.703 -2.217", "H -0.888 3.004 -0.601", "H -0.521 -1.573 1.159", "H -2.363 -0.490 0.900", "H -2.390 0.837 0.090"], "the products' complex": ["C -0.821 -0.241 -3.652", "Si -0.182 0.301 -2.018", "O 1.046 1.355 -2.218", "O 0.229 -0.972 -1.063", "O -1.042 -0.693 1.185", "Si -0.269 0.338 2.133", "O -1.004 0.648 3.578", "O -0.186 1.829 1.395", "O 1.263 -0.132 2.506", "O -1.330 1.207 -1.138", "O -2.441 0.352 -0.734", "O 2.649 -1.034 0.305", "O -2.025 -2.962 2.190", "O 2.172 2.355 0.027", "H -1.739 -0.836 -3.528", "H -1.048 0.625 -4.294", "H -0.074 -0.868 -4.166", "H 1.500 1.733 -1.416", "H -0.239 -0.993 -0.160", "H -1.085 -0.088 4.203", "H -0.685 1.875 0.553", "H 1.810 -0.479 1.758", "H -2.047 -0.080 0.099", "H 1.886 -1.082 -0.316", "H 2.961 -1.948 0.391", "H -1.640 -2.122 1.811", "H -1.380 -3.649 1.968", "H 2.317 3.311 -0.037", "H 1.405 2.252 0.637"]}, "run_times": ["search by a learned potential (OrbMol-v2) plus a model of solvation (29 atoms): 849 s on 32 vCPUs (AMD EPYC).", "convergence of saddles, with the descents to their ends, by B3LYP-D4 in C-PCM water, in PySCF, 2 runs (29 atoms): 1,154 to 1,222 s each on 16 vCPUs (AMD EPYC, Intel Xeon).", "relaxation of the lowest candidates by B3LYP-D4 in C-PCM water, in PySCF, 3 runs (29 atoms): 521 to 667 s each on 16 vCPUs (AMD EPYC, Intel Xeon).", "vibrations by B3LYP-D4 in C-PCM water, in PySCF, 5 runs (29 atoms): 753 to 975 s each on 32 vCPUs (AMD EPYC, Intel Xeon).", "search by a learned potential (OrbMol-v2) plus a model of solvation, 3 runs (12 to 17 atoms): 21 to 329 s each on 16 vCPUs (AMD EPYC, Intel Xeon).", "relaxation of the lowest candidates by B3LYP-D4 in C-PCM water, in PySCF (17 atoms): 182 s on 8 vCPUs (AMD EPYC).", "vibrations by B3LYP-D4 in C-PCM water, in PySCF (17 atoms): 207 s on 16 vCPUs (AMD EPYC).", "relaxation of the lowest candidates by B3LYP-D4 in C-PCM water, in PySCF, 4 runs (4 to 12 atoms): 19 to 139 s each on 4 vCPUs (AMD EPYC).", "vibrations by B3LYP-D4 in C-PCM water, in PySCF, 4 runs (4 to 12 atoms): 13 to 263 s each on 4 vCPUs (AMD EPYC, Intel Xeon).", "search by a learned potential (OrbMol-v2) plus a model of solvation, 2 runs (4 to 9 atoms): 60 to 208 s each on 4 vCPUs (AMD EPYC).", "def2-TZVPD single points in PySCF, in four functionals in SMD water, and in ωB97M-V also in C-PCM and a vacuum, 5 runs (29 atoms): 901 to 987 s each on 8 vCPUs (AMD EPYC, Intel Xeon).", "def2-TZVPD single points in PySCF, in four functionals in SMD water, and in ωB97M-V also in C-PCM and a vacuum, 5 runs (4 to 17 atoms): 22 to 350 s each on 4 vCPUs (AMD EPYC, Intel Xeon)."]}